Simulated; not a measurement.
{"material": "amorphous SiO₂/largely crystalline HfO₂ with an oxide layer of 50% Dy and 50% Nb", "family": "dipole layers between amorphous silica and largely crystalline hafnia", "design": {"dopant": "Dy", "codopant": "Nb", "share": 50}, "added_cations_1e14_per_cm2": {"Dy": 3.63, "Nb": 3.63}, "method": "Learned potentials made this structure. NEP89 quenched the two films, and PET-MAD relaxed them, and then, with every mass set to 25 u, melted the middle of the stack at 5000 K, held it at 3200 K for 4.5 ps, cooled it to 1400 K in 9 ps and then to 100 K, and relaxed it. r²SCAN in our DFT code at 500 eV (PAW, Γ point, dipole correction) then relaxed it for up to 12 steps, towards 0.12 eV/Å. Atoms tagged 0 stayed where the potentials put them, and those tagged 2 moved as one body. The undoped stacks' and crystalline oxides' values were calculated beforehand in our DFT code, with the same PAW files. A threshold shift is the vacuum step of a blank, which is the same stack with a layer of HfO₂, less this stack's. The learned potential is poor for open 4f shells, so it melted Y in place of Dy, and only the DFT relaxation tells the two apart. There Dy is trivalent, with its 4f electrons held in the core, so their levels are left out of the gap.", "check_against_measurements": "This method missed its check: for six elements, differences between mean shifts were 0.32 V off, where 0.25 was allowed and predicting no change gives 0.44. That supports a large change's direction, and not its size. The other quantities are unchecked. Measured with Dy alone, in other stacks: about −0.25 V from a 1 nm cap, of which an unknown share reached the interface (Van Elshocht et al., Journal of Vacuum Science and Technology B 27, 209, 2009). No measured shift was compared for Nb.", "limits": "There is no silicon channel, gate metal or fixed charge, and the layer was put at the interface by hand. The potentials have no explicit long-range electrostatics. PET-MAD's energies favour large dipoles more than r²SCAN's do, so it probably exaggerates differences between layers. The slab's free faces can set its gap. The melt's height is fixed by an assumed volume for each oxide, which the added thickness mostly repeats.", "note": "This is one small glass. Its step scatters from glass to glass by 0.6 to 1.2 V, depending on the layer, so only the mean of many is a prediction. A state's shares are as our DFT code divides it among the atoms, and another division would give other shares.", "caution": "Some of these results are doubtful; see the notes after them.", "zero_of_the_shifts": "The blank only adds HfO₂ to HfO₂, which should shift nothing, yet its vacuum step lies 0.26 ± 0.05 V from that of the stack with no layer, for an unknown cause. So the zero of these shifts is unsure by about that much, and those from the blank were mostly more negative than the measured ones.", "threshold_shift_of_all_cells_V": {"mean": -0.308, "standard_error": 0.074, "cells": 126, "mean_from_the_stack_with_no_layer": -0.041}, "r2SCAN": {"vacuum_step_hafnia_less_silica_eV": -0.803, "slab_gap_eV": 3.256, "highest_filled_state_shares": {"Si": 0.0, "O": 0.96, "Hf": 0.04, "Nb": 0.0, "Dy": 0.0}, "lowest_empty_state_shares": {"Si": 0.0, "O": 0.34, "Hf": 0.09, "Nb": 0.57, "Dy": 0.0}, "threshold_shift_V": -1.114, "largest_force_left_eV_per_angstrom": 0.116, "dopants": {"Dy": {"effective_coordination_number": 5.2, "oxygen_bond_angstrom": 2.231, "share_of_its_oxygens_on_Si": 0.44, "share_of_its_oxygens_on_Hf": 0.44}, "Nb": {"effective_coordination_number": 4.81, "oxygen_bond_angstrom": 1.941, "share_of_its_oxygens_on_Si": 0.11, "share_of_its_oxygens_on_Hf": 0.67}}, "Si_O_Si_bridges": 45, "oxygens_on_one_Si": 7, "O_O_bonds": 0}, "structure_from_the_learned_potentials": {"cell_angstrom": [10.5, 10.5, 29.0], "elements": "Si Si O O Si O Si O O O O O Si O O O Si O O O O Si O O Si O O O O O Si O O O O O O Si O O Si O O O Si O O O O O O Si O Si O O O Si O Si Si O Si Si Si Si Si O Si O Si O O O O Hf O Hf O O Hf O O Hf Hf Hf O Hf Hf O Hf O O O O O O O O Hf Hf O O O Hf Hf O Hf O O O O O Hf O O Hf Hf O O O Hf O O O O O Hf O O O Hf Hf O O O O Hf Hf Hf O O O O Nb O O Nb O Dy Dy O O O O Dy Nb O O O O Nb O O O O Dy O", "tags": "111011001010100101001111001110011000111011100111001000000111101000000110222122221111121121111222212122212212221121122211112111211122212211212121111111111111111111111111", "positions_angstrom": [[10.432, 7.11, 12.776], [9.961, 4.476, 11.447], [9.498, 7.565, 9.883], [8.092, 8.083, 7.622], [0.165, 2.739, 8.971], [9.136, 8.13, 12.402], [3.524, 4.917, 7.647], [3.116, 3.634, 6.703], [1.032, 9.975, 9.006], [4.098, 6.416, 5.156], [4.206, 3.036, 11.123], [0.769, 2.7, 5.726], [1.946, 9.3, 12.054], [2.774, 8.664, 6.125], [2.64, 6.227, 7.288], [7.349, 1.396, 9.775], [5.498, 5.743, 5.788], [0.21, 3.92, 10.091], [1.29, 6.825, 5.2], [4.812, 10.078, 5.72], [2.778, 8.951, 10.644], [4.423, 4.581, 10.611], [0.092, 5.936, 11.681], [2.921, 0.973, 10.188], [6.309, 0.128, 5.914], [5.06, 5.32, 7.294], [6.842, 10.178, 17.182], [4.051, 5.299, 12.036], [3.486, 4.739, 9.282], [6.863, 2.955, 7.357], [2.055, 2.389, 6.683], [5.042, 2.023, 8.866], [1.301, 7.978, 12.734], [10.346, 6.828, 7.541], [1.585, 2.335, 8.241], [8.13, 5.674, 8.635], [8.993, 9.823, 10.239], [6.955, 0.551, 11.126], [5.287, 0.742, 11.238], [6.619, 6.899, 5.732], [10.452, 10.461, 10.153], [10.149, 1.503, 9.84], [7.262, 7.102, 10.722], [3.594, 10.123, 8.155], [2.75, 7.057, 5.895], [8.347, 4.626, 11.114], [5.947, 4.894, 10.173], [7.093, 9.444, 11.456], [6.418, 1.572, 5.154], [9.166, 7.465, 5.3], [7.492, 1.239, 12.478], [3.431, 10.082, 6.548], [10.021, 4.987, 5.789], [7.791, 7.989, 6.014], [2.642, 0.963, 6.184], [6.151, 4.342, 5.18], [6.517, 0.387, 7.499], [3.639, 4.726, 13.519], [2.868, 10.082, 13.09], [2.598, 10.044, 9.444], [4.343, 1.685, 10.264], [9.66, 3.036, 7.71], [7.42, 5.589, 10.146], [9.029, 7.041, 8.461], [10.364, 6.546, 5.93], [6.956, 3.012, 5.724], [6.589, 1.735, 8.384], [8.534, 3.008, 5.327], [9.867, 3.431, 6.135], [0.691, 10.248, 11.585], [8.385, 8.359, 10.891], [7.341, 9.453, 5.461], [6.004, 7.379, 23.839], [8.397, 9.128, 21.832], [3.197, 0.378, 23.787], [1.808, 1.456, 17.127], [5.675, 2.129, 22.028], [9.814, 0.375, 22.317], [6.004, 0.38, 23.84], [3.147, 9.13, 21.83], [8.866, 0.064, 16.658], [9.739, 3.766, 20.234], [9.696, 7.349, 20.133], [1.075, 3.306, 19.572], [7.704, 3.828, 17.168], [7.148, 9.128, 23.417], [6.989, 6.533, 16.116], [8.346, 1.905, 19.717], [4.562, 7.379, 22.313], [5.182, 9.007, 18.391], [10.481, 9.03, 19.114], [4.362, 5.618, 14.707], [8.77, 8.92, 15.472], [5.675, 5.628, 22.027], [3.146, 2.13, 21.83], [0.755, 0.376, 23.843], [3.146, 5.632, 21.831], [8.372, 1.952, 17.664], [8.445, 3.88, 23.791], [5.105, 5.686, 19.108], [1.9, 5.626, 23.418], [6.004, 3.88, 23.841], [0.425, 9.128, 22.03], [4.414, 0.451, 20.198], [7.149, 5.628, 23.418], [1.9, 2.127, 23.418], [10.026, 3.647, 12.867], [7.149, 2.128, 23.418], [0.754, 3.877, 23.846], [3.195, 3.879, 23.786], [4.441, 7.374, 20.22], [0.264, 7.69, 17.497], [8.396, 2.13, 21.833], [1.813, 6.456, 17.916], [3.776, 1.279, 15.748], [3.196, 7.379, 23.789], [9.812, 7.376, 22.318], [4.563, 3.88, 22.313], [9.842, 0.432, 20.084], [7.417, 3.827, 19.303], [4.513, 3.81, 19.998], [8.54, 5.652, 19.696], [0.424, 5.627, 22.031], [3.797, 6.374, 17.815], [1.567, 5.148, 19.285], [3.278, 10.458, 17.792], [0.424, 2.127, 22.033], [3.594, 9.126, 19.621], [8.907, 5.382, 17.779], [5.342, 1.776, 17.763], [0.756, 7.377, 23.842], [1.901, 9.126, 23.417], [9.812, 3.876, 22.318], [7.066, 0.45, 19.89], [8.445, 7.379, 23.792], [8.446, 0.377, 23.79], [2.241, 1.641, 19.348], [6.973, 9.138, 19.192], [4.564, 0.38, 22.315], [4.717, 3.183, 16.166], [5.675, 9.13, 22.027], [8.677, 9.005, 18.235], [8.396, 5.631, 21.833], [5.694, 4.517, 17.439], [5.516, 7.099, 15.219], [5.792, 0.065, 14.786], [0.304, 0.032, 17.404], [4.132, 2.089, 19.191], [4.207, 3.258, 14.03], [9.256, 6.903, 16.127], [8.228, 2.741, 13.93], [8.747, 0.947, 14.896], [6.637, 3.091, 15.509], [1.134, 5.36, 16.295], [3.204, 3.077, 17.616], [7.679, 9.676, 13.763], [4.999, 10.287, 16.636], [6.269, 7.881, 13.818], [1.874, 8.263, 19.24], [10.177, 6.398, 14.199], [6.876, 6.766, 19.364], [0.583, 4.258, 14.894], [1.243, 2.612, 15.395], [4.527, 8.558, 15.944], [2.043, 4.736, 13.684], [9.191, 4.078, 15.492], [4.283, 1.01, 13.552], [0.452, 2.766, 17.892]]}, "structure_after_r2SCAN": {"cell_angstrom": [10.5, 10.5, 29.0], "elements": "Si Si O O Si O Si O O O O O Si O O O Si O O O O Si O O Si O O O O O Si O O O O O O Si O O Si O O O Si O O O O O O Si O Si O O O Si O Si Si O Si Si Si Si Si O Si O Si O O O O Hf O Hf O O Hf O O Hf Hf Hf O Hf Hf O Hf O O O O O O O O Hf Hf O O O Hf Hf O Hf O O O O O Hf O O Hf Hf O O O Hf O O O O O Hf O O O Hf Hf O O O O Hf Hf Hf O O O O Nb O O Nb O Dy Dy O O O O Dy Nb O O O O Nb O O O O Dy O", "tags": "111011001010100101001111001110011000111011100111001000000111101000000110222122221111121121111222212122212212221121122211112111211122212211212121111111111111111111111111", "positions_angstrom": [[10.509, 7.211, 12.713], [10.133, 4.608, 11.352], [9.495, 7.627, 9.849], [8.092, 8.083, 7.622], [0.184, 2.784, 8.958], [9.177, 8.172, 12.351], [3.524, 4.917, 7.647], [3.116, 3.634, 6.703], [1.024, 10.063, 9.024], [4.098, 6.416, 5.156], [4.243, 3.073, 11.124], [0.769, 2.7, 5.726], [1.989, 9.438, 12.076], [2.774, 8.664, 6.125], [2.64, 6.227, 7.288], [7.405, 1.417, 9.72], [5.498, 5.743, 5.788], [0.307, 4.046, 9.972], [1.29, 6.825, 5.2], [4.812, 10.078, 5.72], [2.783, 9.039, 10.659], [4.525, 4.601, 10.575], [0.216, 6.089, 11.563], [2.935, 1.041, 10.169], [6.309, 0.128, 5.914], [5.06, 5.32, 7.294], [7.232, 10.367, 16.843], [4.3, 5.441, 11.949], [3.543, 4.756, 9.282], [6.863, 2.955, 7.357], [2.055, 2.389, 6.683], [5.049, 2.054, 8.846], [1.35, 8.116, 12.759], [10.346, 6.828, 7.541], [1.585, 2.335, 8.241], [8.13, 5.674, 8.635], [9.012, 9.885, 10.26], [7.008, 0.549, 11.043], [5.34, 0.773, 11.166], [6.619, 6.899, 5.732], [10.46, 10.552, 10.183], [10.165, 1.608, 9.908], [7.298, 7.074, 10.74], [3.594, 10.123, 8.155], [2.75, 7.057, 5.895], [8.482, 4.666, 11.127], [6.068, 4.782, 10.129], [7.081, 9.436, 11.377], [6.418, 1.572, 5.154], [9.166, 7.465, 5.3], [7.592, 1.269, 12.344], [3.431, 10.082, 6.548], [10.021, 4.987, 5.789], [7.791, 7.989, 6.014], [2.642, 0.963, 6.184], [6.151, 4.342, 5.18], [6.517, 0.387, 7.499], [3.872, 4.916, 13.439], [2.921, 10.254, 13.068], [2.596, 10.104, 9.445], [4.365, 1.727, 10.246], [9.66, 3.036, 7.71], [7.485, 5.57, 10.158], [9.029, 7.041, 8.461], [10.364, 6.546, 5.93], [6.956, 3.012, 5.724], [6.589, 1.735, 8.384], [8.534, 3.008, 5.327], [9.867, 3.431, 6.135], [0.71, 10.356, 11.605], [8.392, 8.378, 10.871], [7.341, 9.453, 5.461], [6.569, 7.569, 23.536], [8.962, 9.318, 21.529], [3.762, 0.568, 23.484], [2.185, 1.662, 16.861], [6.24, 2.319, 21.726], [10.379, 0.565, 22.015], [6.569, 0.569, 23.537], [3.712, 9.32, 21.527], [9.274, 0.264, 16.34], [10.312, 4.051, 19.92], [10.185, 7.515, 19.798], [1.594, 3.724, 19.101], [8.104, 3.896, 16.932], [7.713, 9.318, 23.114], [7.128, 7.191, 16.297], [8.834, 2.009, 19.451], [5.127, 7.569, 22.01], [5.561, 9.258, 18.096], [10.913, 9.203, 18.78], [4.621, 5.701, 14.701], [9.162, 9.135, 15.149], [6.24, 5.818, 21.724], [3.711, 2.32, 21.528], [1.32, 0.565, 23.54], [3.711, 5.822, 21.528], [8.811, 2.047, 17.415], [9.01, 4.07, 23.489], [5.548, 5.937, 18.791], [2.465, 5.816, 23.115], [6.569, 4.07, 23.538], [0.99, 9.317, 21.727], [4.897, 0.661, 19.919], [7.714, 5.818, 23.115], [2.465, 2.316, 23.115], [10.315, 3.759, 12.733], [7.714, 2.318, 23.115], [1.319, 4.067, 23.543], [3.76, 4.068, 23.483], [4.898, 7.588, 19.899], [0.688, 7.91, 17.113], [8.961, 2.32, 21.53], [2.309, 6.783, 17.422], [4.04, 1.537, 15.59], [3.761, 7.569, 23.486], [10.377, 7.566, 22.015], [5.128, 4.07, 22.011], [10.345, 0.568, 19.773], [7.938, 3.928, 19.074], [4.987, 4.044, 19.707], [9.01, 5.808, 19.417], [0.989, 5.816, 21.728], [4.346, 6.674, 17.362], [2.088, 5.59, 18.865], [3.657, 10.786, 17.663], [0.989, 2.317, 21.73], [4.019, 9.352, 19.37], [9.213, 5.542, 17.47], [5.715, 2.023, 17.521], [1.321, 7.566, 23.54], [2.466, 9.315, 23.114], [10.377, 4.066, 22.016], [7.57, 0.542, 19.585], [9.01, 7.569, 23.489], [9.011, 0.567, 23.487], [2.599, 1.964, 19.154], [7.396, 9.268, 18.806], [5.129, 0.57, 22.012], [5.055, 3.492, 15.935], [6.24, 9.319, 21.724], [9.11, 9.14, 17.857], [8.961, 5.821, 21.53], [6.16, 4.741, 17.19], [5.606, 7.356, 15.337], [5.972, 0.303, 14.571], [0.724, 0.236, 17.082], [4.497, 2.304, 18.985], [4.44, 3.434, 13.862], [9.466, 7.204, 15.997], [8.425, 2.879, 13.643], [8.981, 1.125, 14.612], [6.937, 3.256, 15.272], [1.514, 5.486, 16.035], [3.564, 3.367, 17.423], [7.78, 9.792, 13.655], [5.332, 10.578, 16.434], [6.351, 8.01, 13.853], [2.332, 8.525, 18.832], [10.261, 6.434, 14.1], [7.332, 6.948, 19.126], [0.845, 4.356, 14.71], [1.587, 2.713, 15.095], [4.59, 8.924, 15.761], [2.274, 4.95, 13.497], [9.485, 4.064, 15.289], [4.368, 1.21, 13.414], [0.837, 3.043, 17.539]]}, "notes_on_the_results": {"known_limit": "Where our DFT code holds a lanthanide's 4f shell in the core, it uses pslibrary's PAW files with an added f projector. That projector was set by agreement with VASP, so a repeat in VASP isn't wholly independent. "}, "run_times": ["melt and quench of 2 cells with the learned potential PET-MAD, 64 runs (168 atoms): 1,987 to 5,715 s each on 4 vCPUs (AMD EPYC, Intel Xeon).", "r²SCAN relaxation in our DFT code, 127 runs (168 atoms): 121 to 622 s each on 16 vCPUs (AMD EPYC, Intel Xeon).", "HSE06 single point in our DFT code, 4 runs (168 atoms): 424 to 1,151 s each on 16 vCPUs (AMD EPYC, Intel Xeon)."]}